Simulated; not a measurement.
{"formula": "TiNbO4", "space_group": "Cm", "property": "surface energy and work function", "of": {"face": "(1 1 -1)", "terminations": ["3 O, with 2 Ti at 0.95 Å beneath it as cut", "3 O, with TiNb2 at 0.92 Å beneath it as cut"]}, "method": {"name": "r²SCAN on a slab", "program": "dft", "known_error": "In our r²SCAN tests on four faces of Fe and Ni, work functions were 0.25 to 1.0 eV too low, and Fe's mean surface energy matched measurement; other magnets' are untested."}, "notes": ["The slab was started in the crystal's magnetic order, and no other was tried at the face.", "The surface stress is rough: in our test on one face of a metal, it went from 0.8 to 1.9 N/m with the mesh and the thickness.", "The moments are sizes, for each element's outermost atoms, however deep those lie. Each is within a sphere whose radius is about 0.4 of its atom's shortest bond, so a change in that bond at the face changes the value by that alone.", "The cut breaks 7.1 Nb–O (1.92 to 2.01 Å) and 7.1 Ti–O (1.92 to 2.00 Å) bonds per nm², for the two new faces together.", "The slab's two sides differ, so its energy and stress are their means, and any pair of numbers is in the order of the terminations.", "The slab's atoms weren't shaken in DFT, so any distortion that orders the orbitals at the face may have been missed. In our tests with a U on six faces whose ions have a choice of orbitals, shaking lowered two surface energies, by 12 and 23%.", "The slab is bare and stoichiometric. A learned potential (PET-OMat) chose its cut and starting positions, from which r²SCAN relaxed it, with its middle held. A reconstruction may have been missed, and no other thickness was tried.", "The remaining notes are on the crystal's structure and ground state.", "Without a U, r²SCAN can turn an insulating oxide or halide with moments into a metal.", "r²SCAN can give a metal moments that are too large, or that the real one lacks, and can choose the wrong order."], "caution": "Some of these results are doubtful; see the notes after them.", "values": {"mean_surface_energy_J_per_m2": 0.99, "work_function_eV": [4.73, 4.34], "mean_tensile_surface_stress_averaged_over_directions_N_per_m": -0.3, "outer_atoms_move_out_from_slab_middle_A": [{"O": {"least": -0.06, "greatest": 0.04}}, {"O": 0.06}], "moment_within_spheres_of_topmost_atoms_μB": [{"Ti": 0.01}, {"Ti": 0.09}], "their_moment_within_spheres_in_the_crystal_μB": [{"Ti": 0.31}, {"Ti": 0.03}]}, "structure": {"cell": {"a": 8.993, "b": 6.694, "c": 7.334, "beta": 114.33}, "sites": [["Ti", "2a", 0, 0, 0], ["Ti", "2a", 0.0275, 0, 0.5329], ["Ti", "2a", 0.3323, 0, 0.8425], ["Nb", "2a", 0.3523, 0, 0.3507], ["Nb", "2a", 0.6706, 0, 0.6633], ["Nb", "2a", 0.6818, 0, 0.1677], ["O", "2a", 0.1077, 0, 0.8204], ["O", "2a", 0.2431, 0, 0.5444], ["O", "2a", 0.4426, 0, 0.1485], ["O", "2a", 0.5758, 0, 0.8786], ["O", "2a", 0.7692, 0, 0.4757], ["O", "2a", 0.9045, 0, 0.2134], ["O", "4b", -0.0023, 0.2838, 0.51], ["O", "4b", 0.1673, 0.2002, 0.1762], ["O", "4b", 0.3455, 0.2981, 0.8513]], "relaxed_in": "r²SCAN", "starting_structure": "a calculated one from the Alexandria database", "slab": {"atoms": 108, "thickness_A": 14.2, "surface_cell": {"a": 5.61, "b": 15.24, "gamma": 96.1}}}, "ground_state": {"method": "r²SCAN", "program": "dft", "energy_above_hull_meV_per_atom": 22, "magnetic_order": "antiferromagnetic"}, "notes_on_the_results": {"notes": ["In r²SCAN+U (U = 1.4 eV on Ti) the crystal has a gap of 0.15 eV. Here it's relaxed and cut without the U, which our slabs keep only for closed shells, or for magnets with a clear gap. The slab's d or f electrons may still have settled in other orbitals than the crystal's, which isn't checked directly.", "Another cut of this face gives 0.95 J/m², as the mean of its two sides."]}, "run_times": {"this_property": ["The learned potential PET-OMat, first guess at the structure, which DFT may not use (36 atoms): 14 s on 4 vCPUs (AMD EPYC).", "The learned potential PET-OMat, screening and relaxations of candidate slabs, 5 runs: from 16 s (at most 96 atoms) to 14 min (at most 171 atoms, 10 faces) on 16 vCPUs (AMD EPYC), summing to 33 min.", "r²SCAN relaxation in a fixed cell (144 atoms, 15 k-points, spin-polarised, cell with vacuum, 8 steps): 5.5 min on 32 vCPUs (Intel Xeon).", "r²SCAN relaxation in a fixed cell, 6 runs (spin-polarised, cell with vacuum): from 4.7 min (36 atoms, 49 k-points, 11 steps) to 36 min (108 atoms, 21 k-points, 16 steps) on 16 vCPUs (Intel Xeon), summing to 97 min.", "r²SCAN single point, 2 runs (spin-polarised): 4.3 min (72 atoms, 250 k-points) and 9.7 min (144 atoms, 28 k-points, cell with vacuum) on 32 vCPUs (Intel Xeon).", "r²SCAN single point, 9 runs (spin-polarised): from 3.6 min (36 atoms, 500 k-points) to 26 min (108 atoms, 40 k-points, cell with vacuum) on 16 vCPUs (Intel Xeon), summing to 93 min.", "Together these used 70 vCPU-hours.", "These runs were for 6 cuts of its faces together."]}}